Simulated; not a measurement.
{"formula": "Ti12CuGa3", "space_group": "P4/mmm", "property": "magnetic ground state among collinear orders", "method": {"name": "r²SCAN", "program": "dft", "known_error": "On metals with no moment on V to Ni or in an f shell in our tests, it told rightly whether a magnet has a net moment or is an antiferromagnet in 4 of 7, gave moments to 7 of 18 that have no magnetic order, and made weak magnets' moments several times too large. Its competing phases and elements may have used any of our builds. Put on one zero, their energies agreed within 0.13 meV per atom in nine of ten, but about one magnetic run in fifty ended in another state."}, "notes": ["The moments are spins alone, and a site's is that within a sphere whose radius is about 0.4 of its atom's shortest bond.", "A label such as Ti1 counts that element's sites, in the structure's order.", "r²SCAN can give a metal moments that are too large, or that the real one lacks, and can choose the wrong order."], "caution": "Some of these results are doubtful; see the notes after them.", "structure": {"cell": {"a": 3.998, "c": 16.044}, "sites": [["Ti", "1a", 0, 0, 0], ["Ti", "1b", 0, 0, 0.5], ["Ti", "2g", 0, 0, 0.2473], ["Ti", "4i", 0, 0.5, 0.1231], ["Ti", "4i", 0, 0.5, 0.3744], ["Cu", "1c", 0.5, 0.5, 0], ["Ga", "1d", 0.5, 0.5, 0.5], ["Ga", "2h", 0.5, 0.5, 0.2471]], "relaxed_in": "r²SCAN", "starting_structure": "a calculated one from the Alexandria database"}, "values": {"magnetic_order": "antiferromagnetic", "kind_of_order_is_decided_in_this_method": true, "net_moment_μB_per_formula_unit": 0.0, "site_moments_μB": {"Ti1": [0.79, -0.79], "Ti2": [0.47, -0.47], "Ti3": [0.46, -0.46], "Ti4": [0.36, -0.36, 0.0], "Ti5": [0.55, -0.55, 0.0]}, "list_of_orders": [{"order": "the ground state's order (spins opposed in all of the Ti1–Ti4 pairs at 2.80 Å, all of the Ti2–Ti5 pairs at 2.83 Å, none of the Ti1–Ti3 pairs at 3.95 Å, half of the Ti1–Ti1 pairs at 4.00 Å and 2/5 of the Ti5–Ti5 pairs at 4.00 Å)", "energy_meV_per_magnetic_atom": -13.0}, {"order": "spins opposed in all of the Ti1–Ti4 pairs at 2.80 Å, none of the Ti1–Ti3 pairs at 3.95 Å, half of the Ti1–Ti1 pairs at 4.00 Å and 3/5 of the Ti5–Ti5 pairs at 4.00 Å (0.2 to 0.8 μB on only 7/12 of the Ti)", "energy_meV_per_magnetic_atom": -4.5}, {"order": "spins opposed in all of the Ti1–Ti3 pairs at 3.95 Å and all of the Ti1–Ti1 pairs at 4.00 Å (0.2 to 0.7 μB on only 1/3 of the Ti)", "energy_meV_per_magnetic_atom": -0.8}, {"order": "parallel spins (0.7 μB on only 1/12 of the Ti)", "energy_meV_per_magnetic_atom": 0}]}, "ground_state": {"method": "r²SCAN", "program": "dft", "energy_above_hull_meV_per_atom": 30}, "notes_on_the_results": {"notes": ["By their coarse meshes of k-points, the list's energies can be several meV off.", "Spins are opposed in all of the Ti2–Ti5 pairs at 2.84 Å and in all of the Ti3–Ti5 pairs at 2.86 Å. The spins form alternating (210) layers, 1.8 Å apart.", "This is the lowest state found from seven collinear starts. The list's distances and energies, per magnetic atom, are from rougher runs with fewer k-points, on the structure relaxed from parallel spins. With the two compared states relaxed and with the full k-points, this state lies 13.8 meV per magnetic atom below parallel spins. The list leaves out further states, from −0.6 up. The atoms that count as magnetic here are half of the Ti.", "In its magnetic order, a distortion strains the crystal by up to 0.3%, which is averaged out in the structure that is given."]}}